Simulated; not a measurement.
{"material": "amorphous Ti₀.₈Ta₀.₂O₂.₁ on GaN", "family": "amorphous insulators on GaN and silicon carbide", "design": {"channel": "GaN", "host": "Ti", "guest": "Ta", "share": 0.2, "nitrogen": 0}, "what": "one periodic stack of amorphous Ti₀.₈Ta₀.₂O₂.₁ and GaN(0001), with two interfaces", "formula": "Ga120Ta6Ti24H18N120O72", "method": "Quenched from the melt with the learned potential PET-MAD, and partly relaxed in r²SCAN with the channel's inner planes held. The barriers use this stack's line-up, HSE06 edges for the channel, and dielectric-dependent PBE0 edges for the vibrating glass. The channel is two mirrored halves, whose backs are capped with hydrogen and face each other across a gap.", "check_against_measurements": {"summary": "Barriers for holes were compared with 18 photoemission values from three groups, mostly of simple oxides on GaN. A change of insulator within one group's values was 0.63 eV off, against 1.03 eV for predicting no change, but among the metal oxides alone it was hardly better than predicting no change. Barriers for electrons failed the same check (1.6 eV off, no better than no change), and oxynitrides, the interface's own dipole and the other properties are unchecked.", "properties": {"barrier for holes": {"bar": "missed, with an error in a change of 0.63 eV, where 0.5 was allowed and predicting no change gives 1.03", "least_change_taken_as_resolved": "0.65 eV"}}, "failed": {"barrier for electrons": "an error in a change of 1.63 eV, against a bar of 0.50 and 1.60 for predicting no change"}}, "known_limit": "Against 12 measured cases on GaN and SiC, ten of this method's conduction edges were within about 0.8 eV, as often high as low. MgO's was about 3 eV too low, and that of an oxide of Al and Ti 1.5 eV too high. So a change in the barrier for electrons between insulators was no better than predicting none.", "caveats": ["By our own rule, a cell is partly crystallised if its cations' strongest Bragg peak is over half a perfect crystal's. Glassy ones have 0.15 to 0.4 of it, and some lie between.", "The hybrid's gaps of these glasses can miss those of real films by about 2 eV either way. Silica's is 9.9 eV against a measured 8.9 (Afanas'ev and Stesmans, 2000), and MgO's barriers on GaN are 2.3 eV for holes and 0.1 for electrons, against a measured 1.2 and 2.8 (Supardan and colleagues, 2019)."], "against_photoemission": "This very pair wasn't compared. In the check's TiO₂ on GaN, the insulator's conduction edge over the channel's valence edge is 0.53 eV above one group's measured value, and the barrier for holes is 0.34 eV above one group's measured value. This design may miss by another amount.", "quench_ps": 13.8, "partly_crystallised": false, "strongest_bragg_peak_of_the_cations": 0.335, "barriers_ev": {"electrons": 0.616, "holes": 1.098}, "r2scan_gap_at_one_k_point_ev": 2.326, "largest_force_left_ev_angstrom": 0.094, "structure_from_learned_potential": {"lattice_angstrom": [[9.567, 5.524, 0.0], [-9.567, 5.524, 0.0], [0.0, 0.0, 43.483]], "sites_fractional": [["Ga", 0.0028, 0.5048, 0.6421], ["Ga", 0.1725, 0.8351, 0.6447], ["Ga", 0.9981, 0.0019, 0.6447], ["Ga", 0.1664, 0.3361, 0.643], ["Ga", 0.3334, 0.6649, 0.6456], ["Ga", 0.3337, 0.1681, 0.6436], ["Ga", 0.4993, 0.5009, 0.6453], ["Ga", 0.6665, 0.839, 0.6456], ["Ga", 0.5023, 0.0061, 0.6482], ["Ga", 0.674, 0.3455, 0.6476], ["Ga", 0.8427, 0.675, 0.6453], ["Ga", 0.8348, 0.1715, 0.6425], ["N", 0.1707, 0.6685, 0.6291], ["N", 0.338, 0.0031, 0.6304], ["N", 0.1654, 0.168, 0.6302], ["N", 0.3351, 0.5016, 0.6292], ["N", 0.4981, 0.8367, 0.6318], ["N", 0.5036, 0.3361, 0.6313], ["N", 0.6699, 0.6708, 0.6327], ["N", 0.8327, 0.0026, 0.6292], ["N", 0.6668, 0.174, 0.6318], ["N", 0.8363, 0.5069, 0.6294], ["N", 0.008, 0.8408, 0.6301], ["N", 0.001, 0.337, 0.6285], ["Ga", 0.1677, 0.667, 0.585], ["Ga", 0.3344, 0.9999, 0.5858], ["Ga", 0.1661, 0.1664, 0.5854], ["Ga", 0.3337, 0.5007, 0.5851], ["Ga", 0.4993, 0.8341, 0.5864], ["Ga", 0.5012, 0.3339, 0.5861], ["Ga", 0.6673, 0.6673, 0.5864], ["Ga", 0.8333, 1.0, 0.5851], ["Ga", 0.6657, 0.1677, 0.5863], ["Ga", 0.8331, 0.5005, 0.5852], ["Ga", 0.0014, 0.8342, 0.5855], ["Ga", 0.0002, 0.3338, 0.5845], ["N", 0.0, 0.5, 0.5708], ["N", 0.1667, 0.8333, 0.5708], ["N", 0.0, 0.0, 0.5708], ["N", 0.1667, 0.3333, 0.5708], ["N", 0.3333, 0.6667, 0.5708], ["N", 0.3333, 0.1667, 0.5708], ["N", 0.5, 0.5, 0.5708], ["N", 0.6667, 0.8333, 0.5708], ["N", 0.5, 0.0, 0.5708], ["N", 0.6667, 0.3333, 0.5708], ["N", 0.8333, 0.6667, 0.5708], ["N", 0.8333, 0.1667, 0.5708], ["Ga", 0.0, 0.5, 0.5258], ["Ga", 0.1667, 0.8333, 0.5258], ["Ga", 0.0, 0.0, 0.5258], ["Ga", 0.1667, 0.3333, 0.5258], ["Ga", 0.3333, 0.6667, 0.5258], ["Ga", 0.3333, 0.1667, 0.5258], ["Ga", 0.5, 0.5, 0.5258], ["Ga", 0.6667, 0.8333, 0.5258], ["Ga", 0.5, 0.0, 0.5258], ["Ga", 0.6667, 0.3333, 0.5258], ["Ga", 0.8333, 0.6667, 0.5258], ["Ga", 0.8333, 0.1667, 0.5258], ["N", 0.1667, 0.6667, 0.5111], ["N", 0.3333, 1.0, 0.5111], ["N", 0.1667, 0.1667, 0.5111], ["N", 0.3333, 0.5, 0.5111], ["N", 0.5, 0.8333, 0.5111], ["N", 0.5, 0.3333, 0.5111], ["N", 0.6667, 0.6667, 0.5111], ["N", 0.8333, 1.0, 0.5111], ["N", 0.6667, 0.1667, 0.5111], ["N", 0.8333, 0.5, 0.5111], ["N", 0.0, 0.8333, 0.5111], ["N", 1.0, 0.3333, 0.5111], ["Ga", 0.1667, 0.6667, 0.4661], ["Ga", 0.3333, 1.0, 0.4661], ["Ga", 0.1667, 0.1667, 0.4661], ["Ga", 0.3333, 0.5, 0.4661], ["Ga", 0.5, 0.8333, 0.4661], ["Ga", 0.5, 0.3333, 0.4661], ["Ga", 0.6667, 0.6667, 0.4661], ["Ga", 0.8333, 1.0, 0.4661], ["Ga", 0.6667, 0.1667, 0.4661], ["Ga", 0.8333, 0.5, 0.4661], ["Ga", 0.0, 0.8333, 0.4661], ["Ga", 1.0, 0.3333, 0.4661], ["N", 0.0, 0.5, 0.4514], ["N", 0.1667, 0.8333, 0.4514], ["N", 0.0, 0.0, 0.4514], ["N", 0.1667, 0.3333, 0.4514], ["N", 0.3333, 0.6667, 0.4514], ["N", 0.3333, 0.1667, 0.4514], ["N", 0.5, 0.5, 0.4514], ["N", 0.6667, 0.8333, 0.4514], ["N", 0.5, 0.0, 0.4514], ["N", 0.6667, 0.3333, 0.4514], ["N", 0.8333, 0.6667, 0.4514], ["N", 0.8333, 0.1667, 0.4514], ["Ga", 0.0, 0.5, 0.4063], ["Ga", 0.1667, 0.8333, 0.4063], ["Ga", 0.0, 0.0, 0.4063], ["Ga", 0.1667, 0.3333, 0.4063], ["Ga", 0.3333, 0.6667, 0.4063], ["Ga", 0.3333, 0.1667, 0.4063], ["Ga", 0.5, 0.5, 0.4063], ["Ga", 0.6667, 0.8333, 0.4063], ["Ga", 0.5, 0.0, 0.4063], ["Ga", 0.6667, 0.3333, 0.4063], ["Ga", 0.8333, 0.6667, 0.4063], ["Ga", 0.8333, 0.1667, 0.4063], ["N", 0.1667, 0.6667, 0.3916], ["N", 0.3333, 1.0, 0.3916], ["N", 0.1667, 0.1667, 0.3916], ["N", 0.3333, 0.5, 0.3916], ["N", 0.5, 0.8333, 0.3916], ["N", 0.5, 0.3333, 0.3916], ["N", 0.6667, 0.6667, 0.3916], ["N", 0.8333, 1.0, 0.3916], ["N", 0.6667, 0.1667, 0.3916], ["N", 0.8333, 0.5, 0.3916], ["N", 0.0, 0.8333, 0.3916], ["N", 1.0, 0.3333, 0.3916], ["H", 0.3333, 1.0, 0.3682], ["H", 0.1667, 0.1667, 0.3682], ["H", 0.3333, 0.5, 0.3682], ["H", 0.5, 0.8333, 0.3682], ["H", 0.6667, 0.6667, 0.3682], ["H", 0.6667, 0.1667, 0.3682], ["H", 0.8333, 0.5, 0.3682], ["H", 0.0, 0.8333, 0.3682], ["H", 1.0, 0.3333, 0.3682], ["Ga", 0.9991, 0.4975, 0.0031], ["Ga", 0.1679, 0.8297, 0.0003], ["Ga", 0.0053, 0.999, 0.0002], ["Ga", 0.1661, 0.3345, 0.9981], ["Ga", 0.3308, 0.6615, 0.0038], ["Ga", 0.3332, 0.1625, 0.9999], ["Ga", 0.4981, 0.4978, 0.0005], ["Ga", 0.6689, 0.8297, 0.9999], ["Ga", 0.4967, 0.9913, 0.9999], ["Ga", 0.666, 0.3301, 0.002], ["Ga", 0.836, 0.6659, 0.0012], ["Ga", 0.8351, 0.1671, 0.9993], ["N", 0.1649, 0.6641, 0.0168], ["N", 0.3335, 0.9964, 0.0151], ["N", 0.1679, 0.1688, 0.0139], ["N", 0.3309, 0.4943, 0.016], ["N", 0.5027, 0.8283, 0.0154], ["N", 0.4983, 0.3304, 0.0143], ["N", 0.6671, 0.6623, 0.0148], ["N", 0.8369, 0.0008, 0.0137], ["N", 0.6644, 0.159, 0.0143], ["N", 0.8312, 0.4979, 0.0163], ["N", 0.0036, 0.8338, 0.0155], ["N", 0.0006, 0.331, 0.0152], ["Ga", 0.1663, 0.6669, 0.0608], ["Ga", 0.3333, 0.9994, 0.0597], ["Ga", 0.1669, 0.1675, 0.0591], ["Ga", 0.3325, 0.4983, 0.0602], ["Ga", 0.5011, 0.8332, 0.06], ["Ga", 0.4995, 0.333, 0.0595], ["Ga", 0.6666, 0.6661, 0.0596], ["Ga", 0.8341, 0.0004, 0.0591], ["Ga", 0.6665, 0.165, 0.0594], ["Ga", 0.833, 0.5001, 0.0605], ["Ga", 0.0009, 0.8337, 0.06], ["Ga", 0.0006, 0.3327, 0.0598], ["N", 0.0, 0.5, 0.0744], ["N", 0.1667, 0.8333, 0.0744], ["N", 0.0, 0.0, 0.0744], ["N", 0.1667, 0.3333, 0.0744], ["N", 0.3333, 0.6667, 0.0744], ["N", 0.3333, 0.1667, 0.0744], ["N", 0.5, 0.5, 0.0744], ["N", 0.6667, 0.8333, 0.0744], ["N", 0.5, 0.0, 0.0744], ["N", 0.6667, 0.3333, 0.0744], ["N", 0.8333, 0.6667, 0.0744], ["N", 0.8333, 0.1667, 0.0744], ["Ga", 0.0, 0.5, 0.1195], ["Ga", 0.1667, 0.8333, 0.1195], ["Ga", 0.0, 0.0, 0.1195], ["Ga", 0.1667, 0.3333, 0.1195], ["Ga", 0.3333, 0.6667, 0.1195], ["Ga", 0.3333, 0.1667, 0.1195], ["Ga", 0.5, 0.5, 0.1195], ["Ga", 0.6667, 0.8333, 0.1195], ["Ga", 0.5, 0.0, 0.1195], ["Ga", 0.6667, 0.3333, 0.1195], ["Ga", 0.8333, 0.6667, 0.1195], ["Ga", 0.8333, 0.1667, 0.1195], ["N", 0.1667, 0.6667, 0.1342], ["N", 0.3333, 1.0, 0.1342], ["N", 0.1667, 0.1667, 0.1342], ["N", 0.3333, 0.5, 0.1342], ["N", 0.5, 0.8333, 0.1342], ["N", 0.5, 0.3333, 0.1342], ["N", 0.6667, 0.6667, 0.1342], ["N", 0.8333, 1.0, 0.1342], ["N", 0.6667, 0.1667, 0.1342], ["N", 0.8333, 0.5, 0.1342], ["N", 0.0, 0.8333, 0.1342], ["N", 1.0, 0.3333, 0.1342], ["Ga", 0.1667, 0.6667, 0.1792], ["Ga", 0.3333, 1.0, 0.1792], ["Ga", 0.1667, 0.1667, 0.1792], ["Ga", 0.3333, 0.5, 0.1792], ["Ga", 0.5, 0.8333, 0.1792], ["Ga", 0.5, 0.3333, 0.1792], ["Ga", 0.6667, 0.6667, 0.1792], ["Ga", 0.8333, 1.0, 0.1792], ["Ga", 0.6667, 0.1667, 0.1792], ["Ga", 0.8333, 0.5, 0.1792], ["Ga", 0.0, 0.8333, 0.1792], ["Ga", 1.0, 0.3333, 0.1792], ["N", 0.0, 0.5, 0.1939], ["N", 0.1667, 0.8333, 0.1939], ["N", 0.0, 0.0, 0.1939], ["N", 0.1667, 0.3333, 0.1939], ["N", 0.3333, 0.6667, 0.1939], ["N", 0.3333, 0.1667, 0.1939], ["N", 0.5, 0.5, 0.1939], ["N", 0.6667, 0.8333, 0.1939], ["N", 0.5, 0.0, 0.1939], ["N", 0.6667, 0.3333, 0.1939], ["N", 0.8333, 0.6667, 0.1939], ["N", 0.8333, 0.1667, 0.1939], ["Ga", 0.0, 0.5, 0.2389], ["Ga", 0.1667, 0.8333, 0.2389], ["Ga", 0.0, 0.0, 0.2389], ["Ga", 0.1667, 0.3333, 0.2389], ["Ga", 0.3333, 0.6667, 0.2389], ["Ga", 0.3333, 0.1667, 0.2389], ["Ga", 0.5, 0.5, 0.2389], ["Ga", 0.6667, 0.8333, 0.2389], ["Ga", 0.5, 0.0, 0.2389], ["Ga", 0.6667, 0.3333, 0.2389], ["Ga", 0.8333, 0.6667, 0.2389], ["Ga", 0.8333, 0.1667, 0.2389], ["N", 0.1667, 0.6667, 0.2536], ["N", 0.3333, 1.0, 0.2536], ["N", 0.1667, 0.1667, 0.2536], ["N", 0.3333, 0.5, 0.2536], ["N", 0.5, 0.8333, 0.2536], ["N", 0.5, 0.3333, 0.2536], ["N", 0.6667, 0.6667, 0.2536], ["N", 0.8333, 1.0, 0.2536], ["N", 0.6667, 0.1667, 0.2536], ["N", 0.8333, 0.5, 0.2536], ["N", 0.0, 0.8333, 0.2536], ["N", 1.0, 0.3333, 0.2536], ["H", 0.3333, 1.0, 0.2771], ["H", 0.1667, 0.1667, 0.2771], ["H", 0.3333, 0.5, 0.2771], ["H", 0.5, 0.8333, 0.2771], ["H", 0.6667, 0.6667, 0.2771], ["H", 0.6667, 0.1667, 0.2771], ["H", 0.8333, 0.5, 0.2771], ["H", 0.0, 0.8333, 0.2771], ["H", 1.0, 0.3333, 0.2771], ["Ti", 0.8643, 0.6889, 0.7859], ["O", 0.0095, 0.8528, 0.7955], ["O", 0.7168, 0.4157, 0.6881], ["O", 0.2083, 0.815, 0.685], ["O", 0.4192, 0.6956, 0.9142], ["O", 0.8733, 0.0325, 0.9146], ["O", 0.6713, 0.8802, 0.6869], ["Ti", 0.4374, 0.1374, 0.7868], ["O", 0.4767, 0.7692, 0.8023], ["O", 0.0022, 0.5041, 0.6848], ["O", 0.7685, 0.6157, 0.8257], ["O", 0.3527, 0.4492, 0.897], ["Ti", 0.1552, 0.7866, 0.8793], ["O", 0.9485, 0.9143, 0.8485], ["Ta", 0.0833, 0.0326, 0.818], ["O", 0.3628, 0.1604, 0.8985], ["Ti", 0.5129, 0.009, 0.7306], ["O", 0.8469, 0.6627, 0.7417], ["O", 0.7529, 0.3907, 0.8514], ["O", 0.0718, 0.6544, 0.7373], ["Ti", 0.7961, 0.3175, 0.9341], ["O", 0.0221, 0.9914, 0.9567], ["O", 0.9266, 0.5632, 0.7895], ["Ti", 0.4829, 0.6819, 0.875], ["O", 0.3101, 0.1262, 0.9587], ["O", 0.153, 0.191, 0.9094], ["Ti", 0.331, 0.7898, 0.9371], ["O", 0.6387, 0.6777, 0.8665], ["O", 0.9662, 0.1906, 0.7351], ["Ti", 0.8477, 0.8746, 0.9345], ["O", 0.8573, 0.1839, 0.6848], ["Ti", 0.9879, 0.6384, 0.9393], ["O", 0.1871, 0.5697, 0.79], ["Ti", 0.8308, 0.7393, 0.8628], ["O", 0.3089, 0.1441, 0.685], ["O", 0.9666, 0.668, 0.8665], ["Ti", 0.9429, 0.8454, 0.719], ["O", 0.1517, 0.3436, 0.6853], ["Ta", 0.4851, 0.0959, 0.8864], ["O", 0.5486, 0.8654, 0.8608], ["Ti", 0.9954, 0.3454, 0.7087], ["O", 0.2638, 0.0815, 0.8007], ["O", 0.9004, 0.7016, 0.6863], ["O", 0.0005, 0.1053, 0.7937], ["Ti", 0.2138, 0.6119, 0.83], ["O", 0.9714, 0.4936, 0.961], ["O", 0.4559, 0.929, 0.9595], ["O", 0.1187, 0.962, 0.732], ["O", 0.4296, 0.1285, 0.7433], ["O", 0.0574, 0.487, 0.8493], ["Ta", 0.3182, 0.462, 0.7135], ["O", 0.8786, 0.6929, 0.9596], ["O", 0.4964, 0.487, 0.8072], ["Ti", 0.313, 0.2845, 0.8772], ["O", 0.2821, 0.2932, 0.7345], ["O", 0.3492, 0.5858, 0.8468], ["O", 0.1657, 0.7902, 0.9583], ["O", 0.465, 0.5003, 0.9589], ["Ti", 0.3364, 0.5072, 0.937], ["Ta", 0.5531, 0.9459, 0.8221], ["Ti", 0.8136, 0.0125, 0.7075], ["O", 0.6778, 0.3195, 0.9605], ["O", 0.2984, 0.6344, 0.9621], ["O", 0.6517, 0.1848, 0.9069], ["O", 0.5226, 0.0368, 0.6906], ["O", 0.8831, 0.394, 0.7337], ["O", 0.3187, 0.6295, 0.688], ["Ti", 0.0263, 0.5092, 0.767], ["O", 0.7076, 0.7292, 0.7815], ["Ta", 0.5207, 0.6369, 0.7848], ["Ta", 0.8641, 0.1371, 0.7728], ["O", 0.8625, 0.2069, 0.9569], ["O", 0.4841, 0.0039, 0.7861], ["Ti", 0.9096, 0.4687, 0.8715], ["O", 0.6976, 0.0505, 0.7432], ["O", 0.9514, 0.9756, 0.6865], ["O", 0.1544, 0.476, 0.7324], ["O", 0.9458, 0.3187, 0.9024], ["Ti", 0.274, 0.13, 0.7237], ["Ti", 0.186, 0.0622, 0.9286], ["O", 0.44, 0.5814, 0.7459], ["O", 0.7339, 0.0351, 0.809], ["Ti", 0.6173, 0.4272, 0.8292], ["O", 0.4556, 0.4794, 0.6864], ["O", 0.8521, 0.4893, 0.9123], ["O", 0.4843, 0.3459, 0.8584], ["O", 0.8452, 0.9141, 0.7386], ["O", 0.5058, 0.0795, 0.844], ["O", 0.2472, 0.7864, 0.8434], ["O", 0.8391, 0.7582, 0.9044], ["O", 0.3789, 0.8327, 0.7343], ["Ti", 0.9932, 0.2138, 0.9244], ["Ti", 0.2237, 0.705, 0.7121], ["O", 0.1431, 0.6681, 0.909], ["O", 0.1307, 0.9135, 0.9013], ["O", 0.1634, 0.3511, 0.9546], ["O", 0.1864, 0.1836, 0.8471], ["O", 0.3713, 0.9146, 0.8996], ["Ti", 0.8654, 0.5346, 0.7102], ["O", 0.7027, 0.8273, 0.9588], ["O", 0.5815, 0.303, 0.7983], ["O", 0.9208, 0.3104, 0.7853]]}, "structure_after_r2scan": {"lattice_angstrom": [[9.567, 5.524, 0.0], [-9.567, 5.524, 0.0], [0.0, 0.0, 43.483]], "sites_fractional": [["Ga", 0.0001, 0.5019, 0.6422], ["Ga", 0.171, 0.8329, 0.6447], ["Ga", 0.9957, 0.9989, 0.6451], ["Ga", 0.1646, 0.3342, 0.6435], ["Ga", 0.3312, 0.6629, 0.6464], ["Ga", 0.3319, 0.1657, 0.6436], ["Ga", 0.497, 0.4994, 0.6465], ["Ga", 0.6645, 0.8368, 0.6455], ["Ga", 0.5006, 0.004, 0.6483], ["Ga", 0.6711, 0.3431, 0.647], ["Ga", 0.8411, 0.6727, 0.6452], ["Ga", 0.833, 0.1689, 0.6426], ["N", 0.1689, 0.666, 0.6294], ["N", 0.3365, 0.001, 0.6304], ["N", 0.1634, 0.1659, 0.6307], ["N", 0.3334, 0.5001, 0.6298], ["N", 0.496, 0.8345, 0.632], ["N", 0.5009, 0.3352, 0.6315], ["N", 0.6679, 0.6684, 0.6329], ["N", 0.8313, 0.0004, 0.6293], ["N", 0.6652, 0.1719, 0.6318], ["N", 0.8345, 0.505, 0.6293], ["N", 0.0065, 0.8388, 0.6302], ["N", 0.9995, 0.3347, 0.6287], ["Ga", 0.1676, 0.6668, 0.5852], ["Ga", 0.3343, 0.9997, 0.5858], ["Ga", 0.1658, 0.1662, 0.5856], ["Ga", 0.3336, 0.5006, 0.5855], ["Ga", 0.4988, 0.8337, 0.5866], ["Ga", 0.5008, 0.3341, 0.5862], ["Ga", 0.6668, 0.6668, 0.5866], ["Ga", 0.8332, 0.9998, 0.5851], ["Ga", 0.6654, 0.1673, 0.5863], ["Ga", 0.833, 0.5004, 0.5851], ["Ga", 0.0013, 0.8342, 0.5856], ["Ga", 0.0002, 0.3336, 0.5846], ["N", 0.0, 0.5, 0.5708], ["N", 0.1667, 0.8333, 0.5708], ["N", 0.0, 0.0, 0.5708], ["N", 0.1667, 0.3333, 0.5708], ["N", 0.3333, 0.6667, 0.5708], ["N", 0.3333, 0.1667, 0.5708], ["N", 0.5, 0.5, 0.5708], ["N", 0.6667, 0.8333, 0.5708], ["N", 0.5, 0.0, 0.5708], ["N", 0.6667, 0.3333, 0.5708], ["N", 0.8333, 0.6667, 0.5708], ["N", 0.8333, 0.1667, 0.5708], ["Ga", 0.0, 0.5, 0.5258], ["Ga", 0.1667, 0.8333, 0.5258], ["Ga", 0.0, 0.0, 0.5258], ["Ga", 0.1667, 0.3333, 0.5258], ["Ga", 0.3333, 0.6667, 0.5258], ["Ga", 0.3333, 0.1667, 0.5258], ["Ga", 0.5, 0.5, 0.5258], ["Ga", 0.6667, 0.8333, 0.5258], ["Ga", 0.5, 0.0, 0.5258], ["Ga", 0.6667, 0.3333, 0.5258], ["Ga", 0.8333, 0.6667, 0.5258], ["Ga", 0.8333, 0.1667, 0.5258], ["N", 0.1667, 0.6667, 0.5111], ["N", 0.3333, 1.0, 0.5111], ["N", 0.1667, 0.1667, 0.5111], ["N", 0.3333, 0.5, 0.5111], ["N", 0.5, 0.8333, 0.5111], ["N", 0.5, 0.3333, 0.5111], ["N", 0.6667, 0.6667, 0.5111], ["N", 0.8333, 1.0, 0.5111], ["N", 0.6667, 0.1667, 0.5111], ["N", 0.8333, 0.5, 0.5111], ["N", 0.0, 0.8333, 0.5111], ["N", 1.0, 0.3333, 0.5111], ["Ga", 0.1667, 0.6667, 0.4661], ["Ga", 0.3333, 1.0, 0.4661], ["Ga", 0.1667, 0.1667, 0.4661], ["Ga", 0.3333, 0.5, 0.4661], ["Ga", 0.5, 0.8333, 0.4661], ["Ga", 0.5, 0.3333, 0.4661], ["Ga", 0.6667, 0.6667, 0.4661], ["Ga", 0.8333, 1.0, 0.4661], ["Ga", 0.6667, 0.1667, 0.4661], ["Ga", 0.8333, 0.5, 0.4661], ["Ga", 0.0, 0.8333, 0.4661], ["Ga", 1.0, 0.3333, 0.4661], ["N", 0.0, 0.5, 0.4514], ["N", 0.1667, 0.8333, 0.4514], ["N", 0.0, 0.0, 0.4514], ["N", 0.1667, 0.3333, 0.4514], ["N", 0.3333, 0.6667, 0.4514], ["N", 0.3333, 0.1667, 0.4514], ["N", 0.5, 0.5, 0.4514], ["N", 0.6667, 0.8333, 0.4514], ["N", 0.5, 0.0, 0.4514], ["N", 0.6667, 0.3333, 0.4514], ["N", 0.8333, 0.6667, 0.4514], ["N", 0.8333, 0.1667, 0.4514], ["Ga", 0.0, 0.5, 0.4063], ["Ga", 0.1667, 0.8333, 0.4063], ["Ga", 0.0, 0.0, 0.4063], ["Ga", 0.1667, 0.3333, 0.4063], ["Ga", 0.3333, 0.6667, 0.4063], ["Ga", 0.3333, 0.1667, 0.4063], ["Ga", 0.5, 0.5, 0.4063], ["Ga", 0.6667, 0.8333, 0.4063], ["Ga", 0.5, 0.0, 0.4063], ["Ga", 0.6667, 0.3333, 0.4063], ["Ga", 0.8333, 0.6667, 0.4063], ["Ga", 0.8333, 0.1667, 0.4063], ["N", 0.1667, 0.6667, 0.3916], ["N", 0.3333, 1.0, 0.3916], ["N", 0.1667, 0.1667, 0.3916], ["N", 0.3333, 0.5, 0.3916], ["N", 0.5, 0.8333, 0.3916], ["N", 0.5, 0.3333, 0.3916], ["N", 0.6667, 0.6667, 0.3916], ["N", 0.8333, 1.0, 0.3916], ["N", 0.6667, 0.1667, 0.3916], ["N", 0.8333, 0.5, 0.3916], ["N", 0.0, 0.8333, 0.3916], ["N", 1.0, 0.3333, 0.3916], ["H", 0.3333, 1.0, 0.3682], ["H", 0.1667, 0.1667, 0.3682], ["H", 0.3333, 0.5, 0.3682], ["H", 0.5, 0.8333, 0.3682], ["H", 0.6667, 0.6667, 0.3682], ["H", 0.6667, 0.1667, 0.3682], ["H", 0.8333, 0.5, 0.3682], ["H", 0.0, 0.8333, 0.3682], ["H", 1.0, 0.3333, 0.3682], ["Ga", 0.9991, 0.5001, 0.0023], ["Ga", 0.1707, 0.8309, 0.0003], ["Ga", 0.0025, 0.0003, 0.0003], ["Ga", 0.1654, 0.3357, 0.9976], ["Ga", 0.3309, 0.6623, 0.0027], ["Ga", 0.3305, 0.162, 0.0002], ["Ga", 0.4973, 0.4984, 0.9995], ["Ga", 0.6673, 0.831, 0.9998], ["Ga", 0.4974, 0.9922, 0.9992], ["Ga", 0.6655, 0.333, 0.0025], ["Ga", 0.837, 0.6685, 0.9999], ["Ga", 0.8345, 0.1699, 0.9993], ["N", 0.166, 0.6645, 0.0165], ["N", 0.3353, 0.9977, 0.0149], ["N", 0.1661, 0.1697, 0.0139], ["N", 0.3311, 0.4955, 0.0154], ["N", 0.5013, 0.8291, 0.0152], ["N", 0.4962, 0.331, 0.0142], ["N", 0.6673, 0.6633, 0.014], ["N", 0.8347, 0.002, 0.0137], ["N", 0.664, 0.1615, 0.014], ["N", 0.8322, 0.5015, 0.0161], ["N", 0.0049, 0.8355, 0.0149], ["N", 0.0007, 0.3336, 0.0148], ["Ga", 0.1665, 0.6667, 0.0606], ["Ga", 0.3337, 0.9995, 0.0596], ["Ga", 0.1665, 0.1678, 0.0591], ["Ga", 0.3325, 0.4986, 0.0598], ["Ga", 0.5005, 0.8331, 0.0598], ["Ga", 0.4989, 0.3332, 0.0595], ["Ga", 0.6667, 0.6659, 0.0593], ["Ga", 0.8337, 0.0006, 0.0591], ["Ga", 0.6662, 0.1651, 0.0594], ["Ga", 0.8335, 0.501, 0.0603], ["Ga", 0.001, 0.8337, 0.0596], ["Ga", 0.0008, 0.3333, 0.0596], ["N", 0.0, 0.5, 0.0744], ["N", 0.1667, 0.8333, 0.0744], ["N", 0.0, 0.0, 0.0744], ["N", 0.1667, 0.3333, 0.0744], ["N", 0.3333, 0.6667, 0.0744], ["N", 0.3333, 0.1667, 0.0744], ["N", 0.5, 0.5, 0.0744], ["N", 0.6667, 0.8333, 0.0744], ["N", 0.5, 0.0, 0.0744], ["N", 0.6667, 0.3333, 0.0744], ["N", 0.8333, 0.6667, 0.0744], ["N", 0.8333, 0.1667, 0.0744], ["Ga", 0.0, 0.5, 0.1195], ["Ga", 0.1667, 0.8333, 0.1195], ["Ga", 0.0, 0.0, 0.1195], ["Ga", 0.1667, 0.3333, 0.1195], ["Ga", 0.3333, 0.6667, 0.1195], ["Ga", 0.3333, 0.1667, 0.1195], ["Ga", 0.5, 0.5, 0.1195], ["Ga", 0.6667, 0.8333, 0.1195], ["Ga", 0.5, 0.0, 0.1195], ["Ga", 0.6667, 0.3333, 0.1195], ["Ga", 0.8333, 0.6667, 0.1195], ["Ga", 0.8333, 0.1667, 0.1195], ["N", 0.1667, 0.6667, 0.1342], ["N", 0.3333, 1.0, 0.1342], ["N", 0.1667, 0.1667, 0.1342], ["N", 0.3333, 0.5, 0.1342], ["N", 0.5, 0.8333, 0.1342], ["N", 0.5, 0.3333, 0.1342], ["N", 0.6667, 0.6667, 0.1342], ["N", 0.8333, 1.0, 0.1342], ["N", 0.6667, 0.1667, 0.1342], ["N", 0.8333, 0.5, 0.1342], ["N", 0.0, 0.8333, 0.1342], ["N", 1.0, 0.3333, 0.1342], ["Ga", 0.1667, 0.6667, 0.1792], ["Ga", 0.3333, 1.0, 0.1792], ["Ga", 0.1667, 0.1667, 0.1792], ["Ga", 0.3333, 0.5, 0.1792], ["Ga", 0.5, 0.8333, 0.1792], ["Ga", 0.5, 0.3333, 0.1792], ["Ga", 0.6667, 0.6667, 0.1792], ["Ga", 0.8333, 1.0, 0.1792], ["Ga", 0.6667, 0.1667, 0.1792], ["Ga", 0.8333, 0.5, 0.1792], ["Ga", 0.0, 0.8333, 0.1792], ["Ga", 1.0, 0.3333, 0.1792], ["N", 0.0, 0.5, 0.1939], ["N", 0.1667, 0.8333, 0.1939], ["N", 0.0, 0.0, 0.1939], ["N", 0.1667, 0.3333, 0.1939], ["N", 0.3333, 0.6667, 0.1939], ["N", 0.3333, 0.1667, 0.1939], ["N", 0.5, 0.5, 0.1939], ["N", 0.6667, 0.8333, 0.1939], ["N", 0.5, 0.0, 0.1939], ["N", 0.6667, 0.3333, 0.1939], ["N", 0.8333, 0.6667, 0.1939], ["N", 0.8333, 0.1667, 0.1939], ["Ga", 0.0, 0.5, 0.2389], ["Ga", 0.1667, 0.8333, 0.2389], ["Ga", 0.0, 0.0, 0.2389], ["Ga", 0.1667, 0.3333, 0.2389], ["Ga", 0.3333, 0.6667, 0.2389], ["Ga", 0.3333, 0.1667, 0.2389], ["Ga", 0.5, 0.5, 0.2389], ["Ga", 0.6667, 0.8333, 0.2389], ["Ga", 0.5, 0.0, 0.2389], ["Ga", 0.6667, 0.3333, 0.2389], ["Ga", 0.8333, 0.6667, 0.2389], ["Ga", 0.8333, 0.1667, 0.2389], ["N", 0.1667, 0.6667, 0.2536], ["N", 0.3333, 1.0, 0.2536], ["N", 0.1667, 0.1667, 0.2536], ["N", 0.3333, 0.5, 0.2536], ["N", 0.5, 0.8333, 0.2536], ["N", 0.5, 0.3333, 0.2536], ["N", 0.6667, 0.6667, 0.2536], ["N", 0.8333, 1.0, 0.2536], ["N", 0.6667, 0.1667, 0.2536], ["N", 0.8333, 0.5, 0.2536], ["N", 0.0, 0.8333, 0.2536], ["N", 1.0, 0.3333, 0.2536], ["H", 0.3333, 1.0, 0.2771], ["H", 0.1667, 0.1667, 0.2771], ["H", 0.3333, 0.5, 0.2771], ["H", 0.5, 0.8333, 0.2771], ["H", 0.6667, 0.6667, 0.2771], ["H", 0.6667, 0.1667, 0.2771], ["H", 0.8333, 0.5, 0.2771], ["H", 0.0, 0.8333, 0.2771], ["H", 1.0, 0.3333, 0.2771], ["Ti", 0.8377, 0.6774, 0.7837], ["O", 0.9858, 0.8449, 0.7908], ["O", 0.7084, 0.4099, 0.6875], ["O", 0.2031, 0.8098, 0.6852], ["O", 0.4178, 0.6851, 0.9106], ["O", 0.8578, 0.0361, 0.9148], ["O", 0.6677, 0.8739, 0.6869], ["Ti", 0.4385, 0.1315, 0.7881], ["O", 0.4524, 0.7627, 0.8003], ["O", 0.9919, 0.4934, 0.6846], ["O", 0.7636, 0.6051, 0.8248], ["O", 0.3447, 0.4375, 0.8946], ["Ti", 0.1683, 0.7956, 0.8817], ["O", 0.9489, 0.8977, 0.8473], ["Ta", 0.076, 0.0162, 0.8158], ["O", 0.3138, 0.1203, 0.8985], ["Ti", 0.5102, 0.0049, 0.731], ["O", 0.8272, 0.6516, 0.7403], ["O", 0.7603, 0.3951, 0.8541], ["O", 0.0585, 0.647, 0.7364], ["Ti", 0.799, 0.3376, 0.9354], ["O", 0.0052, 0.998, 0.9569], ["O", 0.9066, 0.5551, 0.7873], ["Ti", 0.4779, 0.6365, 0.8727], ["O", 0.2931, 0.1168, 0.9596], ["O", 0.1354, 0.1816, 0.9089], ["Ti", 0.347, 0.797, 0.9347], ["O", 0.6106, 0.5916, 0.8657], ["O", 0.9606, 0.1842, 0.7349], ["Ti", 0.8332, 0.8748, 0.9335], ["O", 0.853, 0.1765, 0.6847], ["Ti", 0.0009, 0.6606, 0.9386], ["O", 0.1722, 0.5711, 0.7901], ["Ti", 0.8307, 0.7204, 0.8621], ["O", 0.3117, 0.1404, 0.685], ["O", 0.9716, 0.6718, 0.8671], ["Ti", 0.9405, 0.841, 0.719], ["O", 0.1476, 0.3402, 0.6858], ["Ta", 0.4874, 0.1236, 0.8847], ["O", 0.5643, 0.8209, 0.8567], ["Ti", 0.9882, 0.3386, 0.7087], ["O", 0.2586, 0.0582, 0.8026], ["O", 0.8981, 0.6967, 0.6862], ["O", 0.0078, 0.1068, 0.7925], ["Ti", 0.2199, 0.615, 0.8292], ["O", 0.9745, 0.5064, 0.9604], ["O", 0.4676, 0.9331, 0.9583], ["O", 0.1182, 0.9568, 0.7314], ["O", 0.4309, 0.126, 0.7444], ["O", 0.0692, 0.4925, 0.8501], ["Ta", 0.3104, 0.4562, 0.7148], ["O", 0.8822, 0.7065, 0.958], ["O", 0.4812, 0.4521, 0.8106], ["Ti", 0.2871, 0.2575, 0.8783], ["O", 0.2729, 0.2827, 0.7336], ["O", 0.3605, 0.5693, 0.8384], ["O", 0.1782, 0.7914, 0.9587], ["O", 0.4615, 0.4954, 0.9576], ["Ti", 0.3347, 0.5056, 0.9358], ["Ta", 0.5583, 0.929, 0.8234], ["Ti", 0.8068, 0.0051, 0.7082], ["O", 0.6801, 0.3411, 0.961], ["O", 0.31, 0.6395, 0.9606], ["O", 0.6417, 0.2041, 0.9089], ["O", 0.5182, 0.0302, 0.6909], ["O", 0.8726, 0.3863, 0.7333], ["O", 0.3121, 0.6261, 0.689], ["Ti", 0.01, 0.502, 0.7669], ["O", 0.6677, 0.7009, 0.7844], ["Ta", 0.482, 0.6055, 0.7915], ["Ta", 0.8619, 0.1298, 0.773], ["O", 0.8583, 0.2164, 0.9571], ["O", 0.4947, 0.0086, 0.7886], ["Ti", 0.9188, 0.4698, 0.873], ["O", 0.694, 0.0428, 0.7428], ["O", 0.9477, 0.9699, 0.6869], ["O", 0.1451, 0.4706, 0.7326], ["O", 0.9398, 0.3238, 0.9023], ["Ti", 0.2746, 0.1243, 0.7237], ["Ti", 0.1678, 0.049, 0.9299], ["O", 0.4122, 0.5537, 0.7517], ["O", 0.7354, 0.0131, 0.8076], ["Ti", 0.6087, 0.4204, 0.8335], ["O", 0.451, 0.4811, 0.6877], ["O", 0.8606, 0.5059, 0.9125], ["O", 0.4776, 0.2842, 0.8641], ["O", 0.8409, 0.9064, 0.7392], ["O", 0.5278, 0.0592, 0.8488], ["O", 0.2501, 0.7844, 0.8449], ["O", 0.8015, 0.7627, 0.9008], ["O", 0.3709, 0.8307, 0.7355], ["Ti", 0.9818, 0.2138, 0.9248], ["Ti", 0.2177, 0.7022, 0.7129], ["O", 0.1521, 0.6671, 0.908], ["O", 0.0908, 0.8726, 0.9104], ["O", 0.1616, 0.3524, 0.954], ["O", 0.1777, 0.1723, 0.8461], ["O", 0.3652, 0.925, 0.8994], ["Ti", 0.8552, 0.527, 0.71], ["O", 0.6906, 0.8263, 0.9583], ["O", 0.5798, 0.2903, 0.804], ["O", 0.9122, 0.3022, 0.7854]]}, "definitions": "The barrier for holes is the channel's valence edge less the insulator's, and that for electrons is the insulator's conduction edge less the channel's. By our own rule, the glass's valence edge passes over one filled level for every 20 anions, which in oxides usually puts it 0.2 to 0.7 eV under the highest, and with nitrogen can put it further. Its conduction edge passes over up to as many empty levels that are spread over fewer than ten atoms.", "run_times": ["r²SCAN and HSE06 on the channel's crystal (4 atoms): 11 s on 16 vCPUs (Intel Xeon).", "melt, quench and vibrations of the glass with PET-MAD, 6 runs (93 atoms): 1,829 to 2,070 s each on 4 vCPUs (AMD EPYC).", "r²SCAN relaxation of the glass in the DFT code, 6 runs (93 atoms): 192 to 493 s each on 16 vCPUs (AMD EPYC, Intel Xeon).", "levels of the glass in the DFT code, once with HSE06 and twice with dielectric-dependent PBE0, 6 runs (93 atoms): 245 to 669 s each on 16 vCPUs (AMD EPYC, Intel Xeon).", "melt and quench of the insulator on the channel with PET-MAD, 10 runs (270 atoms): 839 to 1,873 s each on 16 vCPUs (AMD EPYC, Intel Xeon).", "r²SCAN relaxation of the stack in the DFT code, 10 runs (360 atoms): 321 to 959 s each on 16 vCPUs (AMD EPYC, Intel Xeon)."]}